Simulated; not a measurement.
{"series": "C in place of Si, at charge 0, at the grain boundaries of Si (diamond)", "what_changes": "the boundary", "about": "These values are gathered from the members' own records, and the series may have further members that aren't given here. A pair of members is compared in the methods that have both. The methods disagree on it if two put it in opposite orders, each by more than any stated margin, and it's otherwise too close to tell if one is within that margin. Signs are counted likewise. A percentage is null where the mean size is within the margin. Agreement between methods doesn't show that they're right.", "quantities": [{"quantity": "segregation energy, in eV: the guest's lowest form at the boundary less its lowest in the bulk, so negative where it's bound", "methods_and_checks": ["r²SCAN relaxations, from a learned potential's search, with the other methods as single points on those structures, scaled to their own lattices. They're at 0 K, with one guest in a small periodic cell. DD-PBE0 is the dielectric-dependent hybrid, with 8.5% of exact exchange, from r²SCAN's ε∞ of the crystal. A guest is kept to its named sort of site, in the bulk too, though it may prefer another. In our tests on 11 cases in semiconductors, twice the area moved the lowest segregation energy by 0.02 eV on average (5% of the mean size, and at most 0.15 eV). Harder searches on other potentials found a form over 0.05 eV lower, in the bulk or at the boundary, in none of 20 random cases. Too few measurements could be compared to pass or fail our segregation energies in semiconductors. The mean error of r²SCAN was 0.62 eV for 3 enthalpies in polycrystalline Si (52% of their size, with all of ours too weakly bound). The median of three of our higher-energy boundaries stood for a polycrystal."], "members": [{"member": "Σ3 (111)[1-10] symmetric tilt boundary", "r²SCAN": 0.16, "HSE06": 0.17, "DD-PBE0": 0.16, "PBEsol": 0.17}, {"member": "Σ5 (210)[001] symmetric tilt boundary", "r²SCAN": -0.43, "HSE06": -0.44, "DD-PBE0": -0.42, "PBEsol": -0.38}], "agreement": {"margin": 0.05, "all methods": {"on_each_member's_sign": {"agree": 2, "disagree": 0}, "on_each_pair's_order": {"agree": 1, "disagree": 0}}, "HSE06 against r²SCAN": {"on_each_member's_sign": {"agree": 2, "disagree": 0}, "on_each_pair's_order": {"agree": 1, "disagree": 0}, "mean_difference": 0.0, "mean_absolute_difference_as_percent_of_the_mean_size": 3.4, "mean_absolute_difference_in_changes_between_members_as_percent_of_their_mean_size": 3.4}, "DD-PBE0 against r²SCAN": {"on_each_member's_sign": {"agree": 2, "disagree": 0}, "on_each_pair's_order": {"agree": 1, "disagree": 0}, "mean_difference": 0.005, "mean_absolute_difference_as_percent_of_the_mean_size": 1.7, "mean_absolute_difference_in_changes_between_members_as_percent_of_their_mean_size": 1.7}, "PBEsol against r²SCAN": {"on_each_member's_sign": {"agree": 2, "disagree": 0}, "on_each_pair's_order": {"agree": 1, "disagree": 0}, "mean_difference": 0.03, "mean_absolute_difference_as_percent_of_the_mean_size": 10.2, "mean_absolute_difference_in_changes_between_members_as_percent_of_their_mean_size": 6.8}}}]}